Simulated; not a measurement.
{"formula": "BaMn2F6", "space_group": "P-31m", "property": "effective masses", "method": {"name": "r²SCAN+U without spin–orbit coupling or phonons, as the bare bands' conductivity masses, averaged over each edge's carriers at 300 K", "program": "The DFT code and BoltzTraP2 26.3.1"}, "notes": ["A carrier's mass is the harmonic mean over directions.", "The distance to the next band is the least at one k-point, among the states within 0.1 eV of the edge.", "A density-of-states mass is that of one band with both spins which would hold as many carriers.", "The moments are held in their order, which a real crystal may have lost at 300 K. Another order, even of nearly the same energy, can halve or double a heavy mass.", "Values are capped at 50 mₑ. A heavier mass is only rough, and the interpolation's noise can make it far too light.", "These masses can depend strongly on the U, and with the same U two codes differed by a quarter in one of our tests. Real carriers in such a crystal may hop as small polarons, which are left out.", "Coordinates of k are in the reciprocal axes of the conventional cell.", "The remaining notes are on the crystal's structure and ground state.", "In our tests on five chlorides and bromides, the gap in r²SCAN with a U was up to 1.5 eV too narrow. We have tested no fluoride, whose gap may be several eV too narrow.", "r²SCAN+U can choose the wrong magnetic order, or give one to a crystal that really has none."], "caution": "Some of these results are doubtful; see the notes after them.", "values": {"electron_mass_mₑ": 0.54, "electron_masses_by_direction_mₑ": {"in the ab plane": 0.53, "along c": 0.56}, "electron_density_of_states_mass_mₑ": 0.34, "effective_density_of_conduction_states_at_300_K_per_cm3": 4.9e+18, "conduction_bottom_at": "Γ", "distance_to_the_next_conduction_band_of_its_spin_eV": 2.55, "distance_to_the_conduction_bottom_of_the_other_spin_eV": 0.63, "hole_mass_mₑ": 11, "hole_masses_by_direction_mₑ": {"in the ab plane": 7.5, "along c": "over 50"}, "hole_density_of_states_mass_mₑ": 9.7, "effective_density_of_valence_states_at_300_K_per_cm3": 7.6e+20, "valence_top_at": "near k = (0.67, −0.33, 0.12)", "distance_to_the_next_valence_band_of_its_spin_eV": 0.08, "distance_to_the_valence_top_of_the_other_spin_eV": "over 3"}, "structure": {"cell": {"a": 5.602, "c": 5.535}, "sites": [["Ba", "1a", 0, 0, 0], ["Mn", "2d", "1/3", "2/3", 0.5], ["F", "6k", 0.3701, 0, 0.2901]], "relaxed_in": "r²SCAN+U (U = 1.7 eV on Mn)", "starting_structure": "a calculated one from the Alexandria database"}, "ground_state": {"method": "r²SCAN+U", "program": "dft", "energy_above_hull_meV_per_atom": 26, "magnetic_order": "ferromagnetic", "kind_of_order_is_decided_in_this_method": false}, "notes_on_the_results": {"notes": ["Holes, whose edge lies at a point near k = (0.67, −0.33, 0.12): 7.53 mₑ in the ab plane and 93 along c, with a harmonic mean of 10.9. Their density-of-states mass, that of one band with both spins which would hold as many carriers as all their valleys do, is 9.71 mₑ. At the edge's own wavevector, the next band of its spin lies 0.38 eV lower. Among the states within 0.1 eV of the edge, that vertical distance falls to about 0.08 eV. The other spin's edge lies about 3.44 eV lower.", "The remaining notes are on the crystal's structure and ground state.", "The magnetic order is undecided, since the lowest states are too close to rank with confidence.", "The gap depends on the order: in r²SCAN+U and on the same k-points, another state, with opposed spins and no net moment, has a gap that is 0.25 eV wider."], "on_the_method": {"known_error": "We have no test on magnets or on bands as narrow as its holes', whose masses depend strongly on the functional and the U, and whose real carriers often hop as small polarons."}}, "run_times": {"this_property": ["r²SCAN+U single point with band energies, 5 runs (9 atoms, 384 k-points, spin-polarised): from 10 s (bands at 65 k-points) to 25 s (bands at 320 k-points) on 16 vCPUs (AMD EPYC), summing to 72 s.", "r²SCAN+U single point with band energies (9 atoms, 384 k-points, bands at 1 k-point, spin-polarised): 16 s on 4 vCPUs (AMD EPYC).", "BoltzTraP2, band interpolation and Boltzmann transport (9 atoms, 5 bands, 160 irreducible k-points): 6 s on 4 vCPUs (Intel Xeon).", "Together these used 21 vCPU-minutes."]}}